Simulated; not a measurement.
{"formula": "KH3F4", "space_group": "R-3c", "property": "Seebeck coefficient against doping and temperature", "of": {"carriers": "electrons"}, "method": {"name": "Boltzmann equation at a constant relaxation time, on r²SCAN's bands with spin–orbit coupling", "program": "The DFT code and BoltzTraP2 26.3.1", "known_error": "In our only tests with gaps over 1 eV in r²SCAN, on three oxides and TiCoSb, whose gaps reach 2.2 eV, it fell short of all 14 measured coefficients, typically by a third."}, "notes": ["BoltzTraP2 interpolated the bands from 69 k-points that symmetry leaves distinct, and misses further points near the edges by about 1 meV.", "Each mass is that of one parabolic band with as many electrons and the same conductivity or Seebeck coefficient.", "The values without an axis are for grains of all orientations side by side.", "While one sign of carrier conducts, the coefficient depends on how the relaxation time changes with energy, and not on its length. The second set of values has scattering in proportion to the density of states, which in doped crystals missed measurements by more, nearly always falling short, and sometimes had the wrong sign.", "The highest power factor is sought among the dopings of 10¹⁷ to 10²¹ per cm³ that give the coefficient the carriers' own sign, and leave the Fermi level within 0.5 eV of the gap.", "Doping only moves the Fermi level in the static crystal's bands, which is crude at 10²¹ per cm³. Phonon drag and polarons are left out, and whether the crystal can be so doped or so heated isn't calculated.", "The remaining notes are on the crystal's structure and ground state.", "The gap of a halide in r²SCAN is typically 25 to 35% too narrow, by our tests."], "caution": "Some of these results are doubtful; see the notes after them.", "values": {"net_doping_per_cm3": [1e+18, 1e+19, 1e+20, 1e+21], "seebeck_coefficient_microvolt_per_K": {"300 K": [-426, -233, -80, null], "600 K": [-516, -319, -140, null], "900 K": [-568, -371, -184, null]}, "seebeck_coefficient_with_scattering_by_density_of_states_microvolt_per_K": {"300 K": [-377, -190, -55, null], "600 K": [-469, -274, -105, null], "900 K": [-521, -325, -143, null]}, "seebeck_coefficient_by_axis_microvolt_per_K": {"a": {"300 K": [-426, -233, -80, null], "600 K": [-516, -319, -140, null], "900 K": [-568, -371, -184, null]}, "c": {"300 K": [-426, -233, -79, null], "600 K": [-515, -319, -140, null], "900 K": [-568, -371, -184, null]}}, "conductivity_over_relaxation_time_1e18_per_ohm_m_s": {"300 K": [0.047, 0.47, 4.6, null], "600 K": [0.047, 0.47, 4.6, null], "900 K": [0.046, 0.46, 4.6, null]}, "conductivity_over_relaxation_time_by_axis_1e18_per_ohm_m_s": {"a": {"300 K": [0.048, 0.48, 4.7, null], "600 K": [0.047, 0.47, 4.7, null], "900 K": [0.047, 0.47, 4.6, null]}, "c": {"300 K": [0.046, 0.46, 4.5, null], "600 K": [0.045, 0.45, 4.5, null], "900 K": [0.045, 0.45, 4.4, null]}}, "fermi_level_above_the_conduction_band_bottom_eV": {"300 K": [-0.06, 0.0, 0.13, null], "600 K": [-0.18, -0.06, 0.11, null], "900 K": [-0.32, -0.13, 0.08, null]}, "conductivity_mass_in_electron_masses": {"300 K": [0.6, 0.6, 0.61, null], "600 K": [0.6, 0.6, 0.61, null], "900 K": [0.61, 0.61, 0.62, null]}, "seebeck_mass_in_electron_masses": {"300 K": [0.59, 0.59, 0.6, null], "600 K": [0.59, 0.59, 0.6, null], "900 K": [0.6, 0.6, 0.6, null]}, "highest_power_factor_over_relaxation_time_1e10_W_per_m_K2_s": {"300 K": 3.2, "600 K": 9.1, "900 K": 16}, "doping_at_that_power_factor_per_cm3": {"300 K": 4e+19, "600 K": 1e+20, "900 K": 2e+20}, "seebeck_coefficient_at_that_power_factor_microvolt_per_K": {"300 K": -129, "600 K": -132, "900 K": -135}, "gap_of_these_bands_eV": 8.52}, "structure": {"cell": {"a": 7.437, "c": 11.509}, "sites": [["K", "6b", 0, 0, 0], ["H", "18e", 0.1909, 0, 0.25], ["F", "6a", 0, 0, 0.25], ["F", "18e", 0.3226, 0, 0.25]], "relaxed_in": "r²SCAN", "starting_structure": "a measured one from the Crystallography Open Database"}, "ground_state": {"method": "r²SCAN", "program": "dft", "energy_above_hull_meV_per_atom": 0, "magnetic_order": "none"}, "notes_on_the_results": {"notes": ["The bands have a gap of 8.52 eV, against a gap of 8.53 eV without spin–orbit coupling.", "Within 0.3 eV of their bottom, the conduction bands have minima at Γ (one valley).", "A null Seebeck coefficient at one doping is where the Fermi level would lie over 0.5 eV beyond the gap, which wasn't calculated."]}, "run_times": {"this_property": ["r²SCAN+SOC single point with band energies, 3 runs (16 atoms, 50 k-points): from 7 s (bands at 16 k-points) to 10 s (bands at 31 k-points) on 16 vCPUs (AMD EPYC), summing to 25 s.", "BoltzTraP2, band interpolation and Boltzmann transport (16 atoms, 19 bands, 69 irreducible k-points): 8 s on 4 vCPUs (AMD EPYC).", "BoltzTraP2, band interpolation and search for valleys (16 atoms, 19 bands, 69 irreducible k-points): 3 s on 4 vCPUs (AMD EPYC).", "Together these used 7.4 vCPU-minutes."]}}